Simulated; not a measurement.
{"formula": "Pt4Cu3", "space_group": "R3", "property": "plasma frequency and Fermi velocity", "method": {"name": "r²SCAN", "program": "The DFT code and BoltzTraP2 26.3.1", "known_error": "In our tests on 28 metals, its plasma frequencies missed the measured ones by 13% in the median and were mostly too high, most of all in the magnets Fe and FeSn, at 1.7 and 2.6 times the measured."}, "notes": ["BoltzTraP2 interpolated the bands from 426 irreducible k-points. The sums over the Fermi surface are at 300 K, without spin–orbit coupling. The plasma frequency is Drude's, unscreened. All electrons are taken to have one mean free path λ, which isn't calculated. Correlations that make electrons heavier are left out."], "structure": {"cell": {"a": 7.133, "c": 6.595}, "sites": [["Pt", "3a", 0, 0, 0], ["Pt", "9b", 0.0472, 0.8088, 0.6591], ["Cu", "9b", 0.1446, 0.4316, 0.9931]], "relaxed_in": "r²SCAN", "starting_structure": "a calculated one from the Alexandria database"}, "values": {"plasma_frequency_eV": 2.9, "rms_fermi_velocity_1e5_m_per_s": 2.29, "resistivity_times_mean_free_path_1e-16_ohm_m2": 15.1, "lowest_plasma_frequency_eV": 2.61, "highest_plasma_frequency_eV": 3.41, "resistivity_times_mean_free_path_along_best_axis_1e-16_ohm_m2": 12.0, "resistivity_times_mean_free_path_along_worst_axis_1e-16_ohm_m2": 17.4}, "ground_state": {"method": "r²SCAN", "program": "dft", "energy_above_hull_meV_per_atom": 38, "magnetic_order": "none"}, "notes_on_the_results": {"notes": ["The plasma frequency is 2.61 eV in the ab plane and 3.41 along c, with a root mean square of 2.90. On their own k-mesh, these sums have 0.85 states per eV and atom at the Fermi level.", "The resistivity times λ is 17.4 × 10⁻¹⁶ Ω m² in the ab plane and 12.0 along c, with a harmonic mean of 15.1."]}, "run_times": {"this_property": ["r²SCAN single point with band energies (7 atoms, 540 k-points, bands at 156 k-points): 31 s on 4 vCPUs (AMD EPYC).", "r²SCAN single point with band energies, 2 runs (7 atoms, 540 k-points): 14 s (bands at 320 k-points) and 16 s (bands at 426 k-points) on 16 vCPUs (AMD EPYC).", "BoltzTraP2, band interpolation and Boltzmann transport, 2 runs (7 atoms, 6 bands): 6 s (156 irreducible k-points) and 7 s (426 irreducible k-points) on 4 vCPUs (AMD EPYC).", "Together these used 11 vCPU-minutes."]}}